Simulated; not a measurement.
{"series": "Ions by the loss of allyl from Mo(allyl)(CO)ₙ, in the gas", "what_changes": "the number of CO ligands, n", "about": "These values are gathered from the members' own records, and the series may have further members that aren't given here. A pair of members is compared in the methods that have both. The methods disagree on it if two put it in opposite orders, each by more than any stated margin, and it's otherwise too close to tell if one is within that margin. Signs are counted likewise. A percentage is null where the mean size is within the margin. Agreement between methods doesn't show that they're right.", "quantities": [{"quantity": "the threshold at 0 K of dissociative attachment, with the electron on what is lost, in eV", "methods_and_checks": ["A threshold is the least energy that an electron has to bring for the parts at rest, with no barrier or resonance calculated, and a negative one means that the step gives out energy. Single points in PySCF, in a triple-zeta basis with diffuse functions (quadruple zeta for CCSD(T)), on ωB97X-D3(BJ) structures, with a shared spin–orbit shift and, unless the value is vertical, zero-point energy. A member may never have been made. Each ion has the lowest form that any start reached. Other isomers weren't searched for, and may lie lower. Thresholds of attachment aren't checked against measurements."], "members": [{"member": "e⁻ + Mo(allyl) → Mo + allyl⁻", "ωB97M-V": 1.28, "PBE0-D3(BJ)": 1.32, "r²SCAN-D4": 1.24, "B2GP-PLYP-D3(BJ)": 1.54, "CCSD(T)": 1.35}, {"member": "e⁻ + Mo(allyl)(CO) → Mo(CO) + allyl⁻", "note": "The quartet of Mo(allyl)(CO) lies too close to its doublet to be sure of its spin. In the reference determinant of B2GP-PLYP-D3(BJ), Mo(allyl)(CO) is a mixture of spins (⟨S²⟩ is 0.90, against 0.75 for a pure doublet), which makes B2GP-PLYP-D3(BJ) less sure.", "ωB97M-V": 2.45, "PBE0-D3(BJ)": 2.46, "r²SCAN-D4": 2.45, "B2GP-PLYP-D3(BJ)": 2.89, "CCSD(T)": 2.65}, {"member": "e⁻ + Mo(allyl)(CO)2 → Mo(CO)2 + allyl⁻", "note": "The quartet of Mo(allyl)(CO)2 lies too close to its doublet to be sure of its spin. The singlet of Mo(CO)2 lies too close to its triplet to be sure of its spin.", "ωB97M-V": 2.5, "PBE0-D3(BJ)": 2.52, "r²SCAN-D4": 2.47, "B2GP-PLYP-D3(BJ)": 2.66, "CCSD(T)": 2.61}], "agreement": {"margin": 0.05, "all methods": {"on_each_member's_sign": {"agree": 3, "disagree": 0}, "on_each_pair's_order": {"agree": 2, "disagree": 1}}, "PBE0-D3(BJ) against ωB97M-V": {"on_each_member's_sign": {"agree": 3, "disagree": 0}, "on_each_pair's_order": {"agree": 2, "disagree": 0, "too_close_to_tell": 1}, "mean_difference": 0.0233, "mean_absolute_difference_as_percent_of_the_mean_size": 1.1, "mean_absolute_difference_in_changes_between_members_as_percent_of_their_mean_size": 2.5}, "r²SCAN-D4 against ωB97M-V": {"on_each_member's_sign": {"agree": 3, "disagree": 0}, "on_each_pair's_order": {"agree": 2, "disagree": 0, "too_close_to_tell": 1}, "mean_difference": -0.0233, "mean_absolute_difference_as_percent_of_the_mean_size": 1.1, "mean_absolute_difference_in_changes_between_members_as_percent_of_their_mean_size": 3.3}, "B2GP-PLYP-D3(BJ) against ωB97M-V": {"on_each_member's_sign": {"agree": 3, "disagree": 0}, "on_each_pair's_order": {"agree": 2, "disagree": 0, "too_close_to_tell": 1}, "mean_difference": 0.287, "mean_absolute_difference_as_percent_of_the_mean_size": 13.8, "mean_absolute_difference_in_changes_between_members_as_percent_of_their_mean_size": 23.0}, "CCSD(T) against ωB97M-V": {"on_each_member's_sign": {"agree": 3, "disagree": 0}, "on_each_pair's_order": {"agree": 2, "disagree": 0, "too_close_to_tell": 1}, "mean_difference": 0.127, "mean_absolute_difference_as_percent_of_the_mean_size": 6.1, "mean_absolute_difference_in_changes_between_members_as_percent_of_their_mean_size": 10.7}}}, {"quantity": "the threshold at 0 K of dissociative ionisation, in eV", "methods_and_checks": ["A threshold is the least energy that an electron has to bring for the parts at rest, with no barrier or resonance calculated, and a negative one means that the step gives out energy. Single points in PySCF, in a triple-zeta basis with diffuse functions (quadruple zeta for CCSD(T)), on ωB97X-D3(BJ) structures, with a shared spin–orbit shift and, unless the value is vertical, zero-point energy. A member may never have been made. Each ion has the lowest form that any start reached. Other isomers weren't searched for, and may lie lower. The check that follows covers only the members that are marked as within it. On 16 measured thresholds of dissociative ionisation (of halomethanes, three hydrides and three carbonyls), ωB97M-V is off by a mean of 0.25 eV (2.1%), which passes the limit of 3% that was set beforehand, as do its trends."], "members": [{"member": "e⁻ + Mo(allyl) → Mo⁺ + allyl + 2 e⁻", "note": "CCSD(T) is unsure, since its triples move it by 0.65 eV for this value.", "ωB97M-V": 8.68, "PBE0-D3(BJ)": 8.91, "r²SCAN-D4": 9.05, "B2GP-PLYP-D3(BJ)": 8.98, "CCSD(T)": 8.91}, {"member": "e⁻ + Mo(allyl)(CO) → Mo(CO)⁺ + allyl + 2 e⁻", "note": "CCSD(T) is unsure, since its triples move it by 0.97 eV for this value. The quartet of Mo(allyl)(CO) lies too close to its doublet to be sure of its spin. Its own record has more doubts.", "ωB97M-V": 9.06, "PBE0-D3(BJ)": 9.33, "r²SCAN-D4": 9.42, "B2GP-PLYP-D3(BJ)": 9.58, "CCSD(T)": 9.41}, {"member": "e⁻ + Mo(allyl)(CO)2 → Mo(CO)2⁺ + allyl + 2 e⁻", "note": "CCSD(T) is unsure, since its triples move it by 1.09 eV for this value. The quartet of Mo(allyl)(CO)2 lies too close to its doublet to be sure of its spin.", "ωB97M-V": 9.61, "PBE0-D3(BJ)": 9.99, "r²SCAN-D4": 10.13, "B2GP-PLYP-D3(BJ)": 10.25, "CCSD(T)": 9.89}], "agreement": {"margin": 0.05, "all methods": {"on_each_member's_sign": {"agree": 3, "disagree": 0}, "on_each_pair's_order": {"agree": 3, "disagree": 0}}, "PBE0-D3(BJ) against ωB97M-V": {"on_each_member's_sign": {"agree": 3, "disagree": 0}, "on_each_pair's_order": {"agree": 3, "disagree": 0}, "mean_difference": 0.293, "mean_absolute_difference_as_percent_of_the_mean_size": 3.2, "mean_absolute_difference_in_changes_between_members_as_percent_of_their_mean_size": 16.1}, "r²SCAN-D4 against ωB97M-V": {"on_each_member's_sign": {"agree": 3, "disagree": 0}, "on_each_pair's_order": {"agree": 3, "disagree": 0}, "mean_difference": 0.417, "mean_absolute_difference_as_percent_of_the_mean_size": 4.6, "mean_absolute_difference_in_changes_between_members_as_percent_of_their_mean_size": 17.2}, "B2GP-PLYP-D3(BJ) against ωB97M-V": {"on_each_member's_sign": {"agree": 3, "disagree": 0}, "on_each_pair's_order": {"agree": 3, "disagree": 0}, "mean_difference": 0.487, "mean_absolute_difference_as_percent_of_the_mean_size": 5.3, "mean_absolute_difference_in_changes_between_members_as_percent_of_their_mean_size": 36.6}, "CCSD(T) against ωB97M-V": {"on_each_member's_sign": {"agree": 3, "disagree": 0}, "on_each_pair's_order": {"agree": 3, "disagree": 0}, "mean_difference": 0.287, "mean_absolute_difference_as_percent_of_the_mean_size": 3.1, "mean_absolute_difference_in_changes_between_members_as_percent_of_their_mean_size": 12.9}}}, {"quantity": "the threshold at 0 K of dissociative attachment, with the electron on what remains, in eV", "methods_and_checks": ["A threshold is the least energy that an electron has to bring for the parts at rest, with no barrier or resonance calculated, and a negative one means that the step gives out energy. Single points in PySCF, in a triple-zeta basis with diffuse functions (quadruple zeta for CCSD(T)), on ωB97X-D3(BJ) structures, with a shared spin–orbit shift and, unless the value is vertical, zero-point energy. A member may never have been made. Each ion has the lowest form that any start reached. Other isomers weren't searched for, and may lie lower. Thresholds of attachment aren't checked against measurements."], "members": [{"member": "e⁻ + Mo(allyl) → Mo⁻ + allyl", "ωB97M-V": 1.15, "PBE0-D3(BJ)": 1.37, "r²SCAN-D4": 1.25, "B2GP-PLYP-D3(BJ)": 1.44, "CCSD(T)": 1.12}, {"member": "e⁻ + Mo(allyl)(CO) → Mo(CO)⁻ + allyl", "note": "The methods disagree on the spin of Mo(CO)⁻: the doublet is lower in B2GP-PLYP-D3(BJ), by up to 0.11 eV. The relaxed Mo(CO)⁻ is taken as the quartet in every method. The quartet of Mo(allyl)(CO) lies too close to its doublet to be sure of its spin. Its own record has more doubts.", "ωB97M-V": 2.06, "PBE0-D3(BJ)": 2.12, "r²SCAN-D4": 2.03, "B2GP-PLYP-D3(BJ)": 2.58, "CCSD(T)": 2.1}, {"member": "e⁻ + Mo(allyl)(CO)2 → Mo(CO)2⁻ + allyl", "note": "The quartet of Mo(allyl)(CO)2 lies too close to its doublet to be sure of its spin.", "ωB97M-V": 1.9, "PBE0-D3(BJ)": 1.65, "r²SCAN-D4": 1.42, "B2GP-PLYP-D3(BJ)": 1.78, "CCSD(T)": 1.62}], "agreement": {"margin": 0.05, "all methods": {"on_each_member's_sign": {"agree": 3, "disagree": 0}, "on_each_pair's_order": {"agree": 3, "disagree": 0}}, "PBE0-D3(BJ) against ωB97M-V": {"on_each_member's_sign": {"agree": 3, "disagree": 0}, "on_each_pair's_order": {"agree": 3, "disagree": 0}, "mean_difference": 0.01, "mean_absolute_difference_as_percent_of_the_mean_size": 10.4, "mean_absolute_difference_in_changes_between_members_as_percent_of_their_mean_size": 51.6}, "r²SCAN-D4 against ωB97M-V": {"on_each_member's_sign": {"agree": 3, "disagree": 0}, "on_each_pair's_order": {"agree": 3, "disagree": 0}, "mean_difference": -0.137, "mean_absolute_difference_as_percent_of_the_mean_size": 11.9, "mean_absolute_difference_in_changes_between_members_as_percent_of_their_mean_size": 63.7}, "B2GP-PLYP-D3(BJ) against ωB97M-V": {"on_each_member's_sign": {"agree": 3, "disagree": 0}, "on_each_pair's_order": {"agree": 3, "disagree": 0}, "mean_difference": 0.23, "mean_absolute_difference_as_percent_of_the_mean_size": 18.2, "mean_absolute_difference_in_changes_between_members_as_percent_of_their_mean_size": 70.3}, "CCSD(T) against ωB97M-V": {"on_each_member's_sign": {"agree": 3, "disagree": 0}, "on_each_pair's_order": {"agree": 3, "disagree": 0}, "mean_difference": -0.09, "mean_absolute_difference_as_percent_of_the_mean_size": 6.8, "mean_absolute_difference_in_changes_between_members_as_percent_of_their_mean_size": 35.2}}}]}